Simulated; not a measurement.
{"formula": "C2H8Mn2N2Se2", "space_group": "Pbca", "property": "relaxed structure and formation energy", "method": {"name": "r²SCAN+rVV10", "program": "dft", "known_error": "On molecular and organic crystals with hydrogen in our tests, none with a Hubbard U, it put 14 formation energies 0.1 eV per atom below their measured enthalpies, and made volumes 5% too small, on average. Its competing phases and elements may have used any of our builds. Put on one zero, their energies agreed within 0.13 meV per atom in nine of ten, but about one magnetic run in fifty ended in another state."}, "notes": ["The hull is built from a list of measured and predicted phases of these elements, in the same method. Most of those were relaxed by a learned potential and then loosely by DFT, which in a few left the potential's cell as it was.", "In our tests the cohesive energies of 22 transition metals missed by 0.4 eV per atom on average, and a compound carries its elements' errors in proportion.", "The formation energy leaves out zero-point energy, which matters with so much hydrogen, and in our tests those of compounds rich in N–H bonds lay 0.06 to 0.19 eV per atom below their measured enthalpies.", "An organic compound can lie far above the hull and still keep, since its bonds change only over high barriers.", "The groups are judged by their atoms' distances, and leave out bonds to metals.", "A label such as H1 counts that element's sites, in the structure's order.", "Our list of phases has no other structure of this formula, so none was compared.", "A non-collinear magnetic order, of which none was calculated, may be lower.", "Without a U, the gap in r²SCAN+rVV10 of a compound with moments on an open d shell can be several times too narrow.", "r²SCAN+rVV10 can choose the wrong magnetic order, or give one to a crystal that really has none."], "values": {"formation_energy_eV_per_atom": -0.404, "energy_above_hull_meV_per_atom": 59, "cohesive_energy_eV_per_atom": 3.91, "band_gap_eV": 2.65, "gap_is_direct": true, "least_direct_gap_eV": 2.65, "density_g_per_cm3": 2.86, "volume_Å3_per_atom": 11.9, "magnetic_order": "antiferromagnetic", "kind_of_order_is_decided_in_this_method": true, "net_moment_μB_per_formula_unit": 0.0, "covalent_groups_of_non_metals_per_formula_unit": {"C2H8N2": 1}, "dimensions_of_bonding": 3, "is_polar": false, "nearest_neighbours_Å": {"N–H": 1.02, "H–C": 1.1, "N–Mn": 2.17, "H–Se": 2.46}, "neighbours": {"N": "2 H at 1.02 and 1.03 Å (106° apart), 1 C at 1.47 Å and 1 Mn at 2.17 Å (C–N–Mn 116°)", "H1": "1 N at 1.02 Å, facing 1 Se at 2.58 Å (N–H···Se 152°)", "H2 and H4": "1 C at 1.10 Å", "H3": "1 N at 1.03 Å, facing 1 Se at 2.46 Å (N–H···Se 165°)", "Mn": "1 N at 2.17 Å and 3 Se (1 at 2.51, 1 at 2.52 and 1 at 2.53 Å) [MnNSe₃ tetrahedron, angles 97 to 118°]", "C": "2 H at 1.10 Å (107° apart), 1 N at 1.47 Å and 1 C at 1.52 Å (N–C–C 113°)", "Se": "1 H at 2.46 Å (bonded to another atom) and 3 Mn (1 at 2.51, 1 at 2.52 and 1 at 2.53 Å)"}, "shortest_distances_of_other_pairs_Å": {"Mn–Mn": 3.69}, "lowest_mixture_of_other_formulas": [{"formula": "Mn(NH3)Se", "space_group": "P2_1/m", "share_of_atoms": 0.75, "formation_energy_eV_per_atom": -0.564, "structure_is_from": "our own calculations"}, {"formula": "CH4", "space_group": "I-43m", "share_of_atoms": 0.156, "formation_energy_eV_per_atom": -0.258, "structure_is_from": "the Materials Project"}, {"formula": "C", "share_of_atoms": 0.094}], "energy_above_that_mixture_meV_per_atom": 59}, "measured": ["Measured at an unlisted temperature: a = 6.614 Å, b = 17.720 Å and c = 6.711 Å (Huang et al., Chemistry of Materials, 2001; COD 4000083). The relaxed volume is 3.1% smaller. In the measured cell, the relaxed fractional coordinates put every atom but H within 0.07 Å of its measured place, and every H within 0.26 Å. A measured place of H is often rough, above all where it was found with X-rays, which hardly see H and put it too near the atom that it is bonded to.", "Measured: volume 12.29 Å³/atom (293 K, diffraction)."], "structure": {"cell": {"a": 6.566, "b": 17.545, "c": 6.613}, "sites": [["N", "8c", 0.0159, 0.1071, 0.038], ["H", "8c", 0.0449, 0.1093, 0.1899], ["H", "8c", 0.0433, 0.0339, 0.7907], ["H", "8c", 0.1374, 0.617, 0.4765], ["H", "8c", 0.2267, 0.0201, 0.9823], ["Mn", "8c", 0.1572, 0.2031, 0.8866], ["C", "8c", 0.065, 0.0316, 0.9548], ["Se", "8c", 0.0275, 0.1747, 0.5381]], "relaxed_in": "r²SCAN+rVV10", "before_relaxation": {"source": "a measured one from the Crystallography Open Database", "space_group": "Pbca", "cell": {"a": 6.614, "b": 17.72, "c": 6.711}, "sites": [["N", "8c", 0.012, 0.1062, 0.0429], ["H", "8c", 0.0408, 0.102, 0.1721], ["H", "8c", 0.0603, 0.036, 0.8164], ["H", "8c", 0.1184, 0.6173, 0.4803], ["H", "8c", 0.1986, 0.0297, 0.9848], ["Mn", "8c", 0.1546, 0.2019, 0.895], ["C", "8c", 0.0623, 0.0322, 0.9596], ["Se", "8c", 0.028, 0.1758, 0.5434]]}}, "notes_on_the_results": {"notes": ["DFT reaches this structure both by itself and after a learned potential has taken the relaxation's first steps. No distortion of lower symmetry was looked for, except any that an order of spins or orbitals brings, so the crystal may be unstable against one.", "Through its 1 N and 3 Se, Mn shares corners with 6 Mn (Mn–Se–Mn 95 to 104°). That count leaves out C.", "The formation energy is relative to N₂ molecules, H₂ molecules, antiferromagnetic δ-Mn (lower in r²SCAN+rVV10 than its usual form), graphite and trigonal Se.", "The relaxed crystal is itself among the listed phases, and the Materials Project or the COD lists a sample in its space group.", "The band gap is direct, at the zone-boundary point k = (0, 0.5, 0.5). The valence bands are as high at the zone-boundary point k = (0, 0, 0.5), to within 0.01 eV. Here k is in the reciprocal axes of the conventional cell."]}, "run_times": {"relaxation_and_ground_state": ["The learned potential PET-OMat, first guess at the structure, which DFT may not use (64 atoms): 13 s on 4 vCPUs (AMD EPYC).", "r²SCAN+rVV10 single point, 39 runs (spin-polarised): from 10 s (64 atoms, 12 k-points, light settings) to 50 s (64 atoms, 60 k-points) on 16 vCPUs, summing to 13 min.", "r²SCAN+rVV10 relaxation, 3 runs (64 atoms, 12 k-points, spin-polarised): from 35 s (7 steps) to 58 s (8 steps) on 16 vCPUs (AMD EPYC), summing to 2.2 min.", "r²SCAN+rVV10 single point with band energies, 2 runs (64 atoms, 60 k-points, spin-polarised): 66 s (bands at 9 k-points) and 1.8 min (bands at 38 k-points) on 16 vCPUs (AMD EPYC).", "Together these used 4.9 vCPU-hours."]}}